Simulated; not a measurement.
{"formula": "HfPtSn", "space_group": "F-43m", "property": "relaxed structure and ground state", "method": {"name": "revPBE+D3", "program": "dft", "in_general": "The crystal is relaxed with density functional theory in a plane-wave PAW code, using revPBE+D3, with spin. That is revPBE, a GGA functional, with the D3(BJ) correction for dispersion forces. DFT starts from a learned potential's guess (PET-MAD or PET-OMat) where that lies near the starting structure, and from the starting structure too where the guess goes far. A few collinear magnetic orders are tried wherever a moment survives, and the relaxation keeps the starting symmetry unless such an order lowers it. All this is at 0 K, for perfectly ordered crystals, without zero-point energy, spin–orbit coupling or a Hubbard U."}, "values": {"volume_Å3_per_atom": 20.89, "density_g_per_cm3": 13.04, "formation_energy_eV_per_atom": -0.909, "band_gap_eV": 0.94, "least_direct_gap_eV": 1.91, "magnetic_order": "none"}, "structure": {"cell": {"a": 6.306}, "sites": [["Hf", "4a", 0, 0, 0], ["Pt", "4c", 0.25, 0.25, 0.25], ["Sn", "4b", 0.5, 0.5, 0.5]], "relaxed_in": "revPBE+D3", "starting_structure": "a calculated one from the Open Quantum Materials Database", "before_relaxation": {"space_group": "F-43m", "cell": {"a": 6.37}, "sites": [["Hf", "4a", 0, 0, 0], ["Pt", "4c", 0.25, 0.25, 0.25], ["Sn", "4b", 0.5, 0.5, 0.5]]}}, "notes_on_the_results": {"notes": ["Relaxed HfPtSn: space group F-43m, 3 atoms in the primitive cell, 20.89 Å³ per atom, 13.04 g/cm³", "Neighbours: Hf has 4 Pt at 2.73 Å and 6 Sn at 3.15 Å. Pt has 4 Hf at 2.73 Å and 4 Sn at 2.73 Å. Sn has 4 Pt at 2.73 Å and 6 Hf at 3.15 Å.", "Formation energy: −0.909 eV per atom, from hcp Hf (space group P6_3/mmc), fcc Pt (space group Fm-3m) and white Sn (space group I4_1/amd; revPBE+D3 puts this form 96 meV per atom lower than grey Sn).", "Magnetism: no moments survive from a start with parallel spins.", "Band gap (revPBE+D3): 0.94 eV, indirect, from Γ to X. The least direct gap is 1.91 eV, at X."]}, "run_times": {"this_calculation": ["The learned potential PET-MAD, first guess at the structure, which DFT may not use (3 atoms): 14 s on 4 vCPUs (AMD EPYC).", "revPBE+D3 single point, 2 runs (3 atoms): 4 s (9×9×9 k-mesh) and 5 s (5×5×5 k-mesh, spin-polarised) on 4 vCPUs (AMD EPYC).", "revPBE+D3 relaxation (3 atoms, 5×5×5 k-mesh, 4 steps): 5 s on 4 vCPUs (AMD EPYC).", "revPBE+D3 single point with band energies, 5 runs (3 atoms, 7×7×7 k-mesh): from 3 s (bands at 11 k-points) to 5 s (bands at 73 k-points) on 4 vCPUs (AMD EPYC), summing to 19 s.", "s-dftd3, D3 dispersion energies at several volumes (3 atoms): 1 s on 4 vCPUs (AMD EPYC).", "Together these used 3.2 vCPU-minutes."]}}